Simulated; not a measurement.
{"step": "SiCl4* → SiCl3* + Cl*", "face": "Rh(211)", "about": "Part of a network of reactions for the thermal atomic layer deposition of Rh on itself. The slab was cut from the crystal at rev-vdW-DF2's lattice (a = 3.811 Å), and is 8.4 Å thick, with its lowest 50% of atoms held. It has (111) terraces three atoms wide, between (100) steps. In rev-vdW-DF2's tests of this slab with Cl, CO and an adatom, a finer k-mesh than the energies' moved an energy of adsorption by up to 0.02 eV (1.3%), a wider cell (where the site was the same) by 0.006 eV (0.4%), and more held layers by 0.03 eV (1.7%), where the percentages are of those energies' mean size. The clean slab has no moment in rev-vdW-DF2, but r²SCAN+rVV10 has a magnetic state that is 2 meV an atom lower, which isn't used.", "method": "Plane-wave PAW DFT in our DFT code. rev-vdW-DF2 made the structures and vibrations, from starts that learned potentials proposed, and r²SCAN+rVV10, optB88-vdW and RPBE are single points on those structures. optB88-vdW is close kin to rev-vdW-DF2, so their agreement shows little, and RPBE has no dispersion, so it binds large fragments too weakly. A star marks what is adsorbed. Each fragment is alone in its cell on a clean face, where a film that grows is crowded and rough. Energies are electronic, with no zero-point energy unless they say so. The slab is Rh72, with its lowest 36 atoms held, in a cell of 1.07 nm² by 27.5 Å, with a dipole correction. Its k-mesh is 2×2 shifted for structures and 3×3 for energies, which are extrapolated from a Gaussian smearing of 0.2 eV. Each energy had a search for lower electronic states. rev-vdW-DF2's also tested for a magnet, and the other methods have spin only where it found one. Wavenumbers are with the slab held still, so by the reduced mass the stretch of a bond to one of its atoms is too low, by up to about half where that atom is much the lighter. Reactants and products are each at their lowest found, and apart, from runs that aren't among those timed here. For a metal complex that any cycle doses, a whole silane, H2, O2, O3 and N2O, that is only among the forms in which it lands from the gas. Free molecules and solids were relaxed in rev-vdW-DF2 too, in cells and meshes of their own, and each method has one cutoff for them and the slab. Atoms count as bonded within 1.22 times the sum of their covalent radii plus 0.1 Å, and hollows of different stacking aren't told apart.", "search": "The learned potential PET-MAD began 18 scans and 40 guesses with the bonds half made, and refined the lowest, which it also tried at 24 other places. Another learned potential climbed from 32 copies of the lowest tops. DFT tried 2 of the lowest paths, and a lower one may exist. Moves between sites and conformers are taken to be faster than the step. One calculator jumped between all these structures, which is the likely cause of any warning on its trajectory's energy.", "known_errors": ["Against 15 barriers of small molecules on Ru, Rh, Ir and NiAl, derived from measurements (three are those of functionals that match molecular beams, one of them RPBE), the mean absolute error was 0.41 eV (46% of the mean size) in rev-vdW-DF2, 0.50 (55%) in r²SCAN+rVV10, 0.35 (39%) in optB88-vdW and 0.16 (18%) in RPBE. On average rev-vdW-DF2 put the 7 from the gas 0.56 eV (77%) too low, the 5 splittings on the surface 0.29 eV (31%) too low and the 3 recombinations 0.28 eV (22%) too high. In rev-vdW-DF2, 29 differences between them of over 0.2 eV (0.87 on average) were 58% off, and 86% had the right sign. So rev-vdW-DF2 missed our pass mark (0.2 eV and 25%, with differences under 50% off and 85% right in sign). RPBE met it. Trends between faces are barely tested. No measured case had a halogen, a precursor or a large ligand, or was on Mo or a silicide.", "A random 162 steps were searched again on PET-MAD alone, about three times as hard and from another seed. In rev-vdW-DF2 its top was over 0.1 eV lower (about 14% of a typical barrier) in 24, and that much higher in 11. Only 10 of the lower ones were converged saddles that lead to the products, and those were at most 0.5 eV lower.", "As a test of the program alone, VASP made r²SCAN+rVV10 single points on the same structures for 1099 steps of smaller fragments without spin. Its barriers differed from our DFT code's by a mean 0.004 eV (0.6% of their mean size), and by at most 0.03."], "outcome": "The top is a saddle that was converged on DFT's forces, with a negative curvature along its mode. DFT relaxations from its two sides gave the structures before and after it. Those could stop at 0.05 eV/Å, so either may be a shelf and no true minimum. The saddle's mode hardly changes the reacting Si–Cl distance, so it's mainly another motion, such as a turn, a slide or an approach to the slab.", "top_above_the_reactants_eV": {"rev-vdW-DF2": 0.1, "r²SCAN+rVV10": 0.09, "optB88-vdW": 0.13, "RPBE": 0.18, "range": "0.09 eV, 72% of their mean size (0.04 eV without RPBE)"}, "top_above_the_free_molecule_eV": {"rev-vdW-DF2": -0.74, "r²SCAN+rVV10": -1.0, "optB88-vdW": -0.79, "RPBE": 0.43, "range": "1.43 eV, 193% of their mean size (0.26 eV without RPBE)", "signs": "differ, but only by RPBE's"}, "reaction_energy_eV": {"rev-vdW-DF2": -2.16, "r²SCAN+rVV10": -2.41, "optB88-vdW": -2.01, "RPBE": -1.56, "range": "0.85 eV, 42% of their mean size (0.40 eV without RPBE)", "signs": "agree"}, "rates": {"about": "By transition-state theory, at kT/h over the highest in free energy of the top and the two sides, with no tunnelling, diffusion or count of equivalent paths. Where two fragments meet, a constant is per site, and is to be multiplied by both coverages. The adsorbate's atoms vibrate harmonically on a rigid slab, with imaginary modes and those under 50 cm⁻¹ raised to that, which understates the entropy of what is loosely bound.", "°C": [200, 300, 400], "forward": {"rev-vdW-DF2_zero_point_change_to_the_top_eV": -0.01, "rev-vdW-DF2_prefactor_over_the_top_at_300_°C_per_s": "2.0e+12", "log10_rate_constant_per_s": {"rev-vdW-DF2": [11.3, 11.5, 11.6], "r²SCAN+rVV10": [11.4, 11.6, 11.7], "optB88-vdW": [11.0, 11.2, 11.4], "RPBE": [10.5, 10.8, 11.1], "range": [0.9, 0.8, 0.6], "range_without_RPBE": [0.4, 0.4, 0.3]}}, "backward": {"rev-vdW-DF2_zero_point_change_to_the_top_eV": 0.02, "rev-vdW-DF2_prefactor_over_the_top_at_300_°C_per_s": "2.0e+12", "log10_rate_constant_per_s": {"rev-vdW-DF2": [-12.0, -7.8, -4.8], "r²SCAN+rVV10": [-14.6, -9.9, -6.6], "optB88-vdW": [-10.7, -6.7, -3.9], "RPBE": [-6.4, -3.2, -0.9], "range": [8.2, 6.7, 5.7], "range_without_RPBE": [3.9, 3.2, 2.7]}}, "from_the_gas": {"about": "Of an ideal gas that is trapped at every collision, and then either leaves or takes this step, on 15 sites a nm².", "collisions_per_site_and_s_at_10_Pa": [6200.0, 5600.0, 5200.0], "log10_chance_per_collision": {"rev-vdW-DF2": [0.0, 0.0, 0.0], "r²SCAN+rVV10": [0.0, 0.0, 0.0], "optB88-vdW": [0.0, 0.0, 0.0], "RPBE": [-8.7, -7.8, -7.0], "range": [8.7, 7.8, 7.0], "range_without_RPBE": [0.0, 0.0, 0.0]}}}, "in_rev-vdW-DF2": {"apart": {"SiCl4*": "Cl to 1 Rh (×2)", "Cl*": "Cl to 2 Rh", "SiCl3*": "Cl to 1 Rh (×3); Si to 2 Rh"}, "along_the_path": {"before": {"eV_against_the_top_on_the_structures_mesh": -0.07, "parting_Si2–Cl5_Å": 2.07, "bonded": "Cl to 1 Rh (×2)"}, "top": {"eV_against_the_top_on_the_structures_mesh": 0.0, "parting_Si2–Cl5_Å": 2.09, "bonded": "Si to 1 Rh; Cl to 1 Rh (×2)"}, "after": {"eV_against_the_top_on_the_structures_mesh": -2.41, "parting_Si2–Cl5_Å": 3.37, "bonded": "Si to 3 Rh; Cl to 1 Rh; Cl to 2 Rh (×2)"}}, "at_the_top": {"bonds_to_the_slab_Å": {"Si2–Rh(s)": [3.03], "Cl4–Rh(s)": [2.45], "Cl5–Rh(s)": [2.47]}, "own_bonds_Å": {"Cl1–Si2": 2.05, "Si2–Cl3": 2.04, "Si2–Cl4": 2.08, "Si2–Cl5": 2.09}, "bader_charge_e": -0.01, "bader_charges_e": {"Cl1": -0.71, "Si2": 2.75, "Cl3": -0.7, "Cl4": -0.67, "Cl5": -0.68}, "work_function_eV": {"clean": 5.15, "with_it": 4.64}, "d_band_centre_of_the_bonded_atoms_when_clean_eV": -1.59, "largest_move_of_a_slab_atom_Å": 0.07, "wavenumbers_cm-1": "78i 11 22 36 69 83 128 161 170 201 209 342 509 524 564", "structure_Å": "Cl1 0.00 0.00 4.94; Si2 0.07 -0.04 2.89; Cl3 -1.28 -1.46 2.32; Cl4 2.04 -0.56 2.48; Cl5 -0.35 1.93 2.36; Rh(s) -0.13 1.04 0.06; Rh(s) 1.97 -0.68 0.03"}}, "notes": ["SiCl4* is taken as it lands from the gas, with no full bond from its Si to the slab. A form with one may be much lower, and may be the one in which it lands on another face.", "Past the top further bonds part, to give SiCl2* + 2 Cl*, so the path doesn't end at the equation's products, and any backward rate follows only from detailed balance.", "In RPBE the reactant lies above the free molecule at this structure, so that method's rates here mean little."], "run_times": ["a search for a fragment's poses with the learned potential PET-MAD (77 atoms): 778 s on 16 vCPUs (Intel Xeon).", "a search for a step's saddles with the learned potential PET-MAD (77 atoms): 2,005 s on 16 vCPUs (Intel Xeon).", "rev-vdW-DF2 search for a saddle and its ends in our DFT code, with the learned potential PET-MAD choosing the steps, 2 runs (77 atoms): 529 to 672 s each on 16 vCPUs (AMD EPYC).", "rev-vdW-DF2 relaxation of a slab in our DFT code (72 atoms): 34 s on 16 vCPUs (AMD EPYC).", "rev-vdW-DF2 single point on a slab in our DFT code, with a search for lower electronic states, 3 runs (72 to 77 atoms): 21 to 765 s each on 16 vCPUs (AMD EPYC, Intel Xeon).", "r²SCAN+rVV10 single point on a slab in our DFT code, with a search for lower electronic states, 2 runs (72 to 77 atoms): 139 to 207 s each on 16 vCPUs (AMD EPYC, Intel Xeon).", "optB88-vdW single point on a slab in our DFT code, with a search for lower electronic states, 2 runs (72 to 77 atoms): 38 to 88 s each on 16 vCPUs (AMD EPYC, Intel Xeon).", "RPBE single point on a slab in our DFT code, with a search for lower electronic states, 2 runs (72 to 77 atoms): 29 to 62 s each on 16 vCPUs (AMD EPYC).", "searches for saddles and their ends with a learned potential, and not DFT (77 atoms): 25 s on one shared H100.", "rev-vdW-DF2 force constants of an adsorbate by finite differences in our DFT code (77 atoms): 652 s on 16 vCPUs (AMD EPYC)."]}